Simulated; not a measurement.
{"formula": "Nb2CAs", "space_group": "P6_3/mmc", "property": "electron–phonon coupling and superconductivity", "method": {"name": "Harmonic phonons and their coupling to the electrons by linear response in r²SCAN, without spin–orbit coupling, and then the isotropic Eliashberg equations, with an assumed μ* of 0.13, the conventional value (arXiv:cond-mat/9604124), which we take at the phonons' root mean square energy", "program": "dft", "known_error": "In our tests on 39 superconductors it gave 0.3 to 5.5 times the measured transition temperature, and typically 1.3 times, on 20 its λ was typically 1.5 times the value inferred from experiment, and a few metals that hardly superconduct, or don't, got transitions of up to 12 K."}, "notes": ["The mesh of phonons stands for a supercell 12 Å wide. The electrons' smearing of 0.4 eV, with which the phonons were calculated, can hide a weak charge-density wave. For the sums over the Fermi surface, the phonons and their coupling were interpolated onto a much denser mesh.", "Our own script gets the gap at 0 K, which is Δ and not 2Δ, from the isotropic transition by Mitrović's fit, the coherence length from that gap, and the penetration depth from λ and the plasma energy, as means over directions for a crystal without defects."], "caution": "Some of these results are doubtful; see the notes after them.", "values": {"electron_phonon_coupling_lambda": 0.44, "lambda_by_the_element_that_moves": {"Nb": 0.26, "C": 0.07, "As": 0.11}, "three_lowest_branches_share_of_lambda_percent": 18, "most_strongly_coupled_share_of_the_zone_that_gives_half_of_lambda_percent": 42, "superconducting_temperature_K": 1.0, "superconducting_temperature_at_other_mu_star_K": {"0.10": 2.0, "0.16": 0.43}, "superconducting_temperature_anisotropic_K": 1.0, "superconducting_temperature_by_mcmillans_formula_K": 1.2, "superconducting_temperature_by_allen_and_dynes_formula_K": 1.2, "superconducting_gap_meV": 0.15, "gap_spread_percent": 29, "london_penetration_depth_nm": 46, "coherence_length_nm": 620, "sommerfeld_coefficient_with_phonon_enhancement_mJ_per_K2_per_mol_of_formula_units": 4.5, "states_of_both_spins_at_fermi_level_per_eV_per_atom": 0.33, "plasma_energy_eV": 5.1, "root_mean_square_fermi_speed_1e6_m_per_s": 0.66, "coupling_weighted_logarithmic_mean_phonon_energy_meV": 27, "coupling_weighted_root_mean_square_phonon_energy_meV": 35, "lambda_times_mean_square_phonon_energy_meV2": 540, "phonon_energy_below_which_half_of_lambda_lies_meV": 24, "highest_phonon_energy_meV": 75}, "measured": ["The measured superconducting critical temperature is about 2 K (quoted by Shein and Ivanovskii, arXiv:1004.1020, 2010).", "Measured: Sommerfeld coefficient 1.18 mJ/(K²·mol of atoms) (MAX phase, low-temperature heat capacity)."], "structure": {"cell": {"a": 3.344, "c": 11.877}, "sites": [["Nb", "4f", "1/3", "2/3", 0.5944], ["C", "2a", 0, 0, 0], ["As", "2c", "1/3", "2/3", 0.25]], "relaxed_in": "r²SCAN", "starting_structure": "a calculated one from the Materials Project"}, "ground_state": {"method": "r²SCAN", "program": "dft", "energy_above_hull_meV_per_atom": 0, "magnetic_order": "none"}, "notes_on_the_results": {"notes": ["The anisotropic transition temperature is from equations that let the gap vary over the Fermi surface, and follow the density of states away from the Fermi level. At a quarter of that temperature, the middle 90% of the states at the Fermi level have gaps of 0.13 to 0.18 meV, a spread of 29% of their mean.", "With an eighth of the points on the mesh for the Fermi surface, λ comes out within 1%, and the transition within 0.1 K. The full mesh's density of states is within 3% of the converged one. The phonons' own mesh wasn't refined. At q = (0, 0, 0.5) and q = (0.5, 0, 0.5) in the reciprocal axes of the cell that is given, where a distortion would double the primitive cell, the phonons are merely interpolated, so an instability there could be missed."]}, "run_times": {"this_property": ["r²SCAN single point, 2 runs (8 atoms): 7 s (98 k-points) and 15 s (1,125 k-points) on 4 vCPUs (Intel Xeon).", "r²SCAN relaxation (8 atoms, 484 k-points, 4 steps): 7 s on 4 vCPUs (Intel Xeon 6975P-C).", "r²SCAN DFPT electron–phonon coupling with its ground state, Boltzmann resistivity and Eliashberg equations (8 atoms, 432 k-points, 16-point q-mesh, 8,192-point fine k- and q-mesh): 17 min on 60 vCPUs (Intel Xeon).", "Together these used 17 vCPU-hours."]}}